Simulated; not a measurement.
{"formula": "ZnMnTi2O6", "space_group": "R3", "property": "effective masses", "method": {"name": "r²SCAN+U without spin–orbit coupling or phonons, as the bare bands' conductivity masses, averaged over each edge's carriers at 300 K", "program": "The DFT code and BoltzTraP2 26.3.1"}, "notes": ["A carrier's mass is the harmonic mean over directions.", "The distance to the next band is the least at one k-point, among the states within 0.1 eV of the edge.", "The masses are averaged over magnetic domains.", "The moments are held in their order, which a real crystal may have lost at 300 K. Another order, even of nearly the same energy, can halve or double a heavy mass.", "These masses can depend strongly on the U, and with the same U two codes differed by a quarter in one of our tests. Real carriers in such a crystal may hop as small polarons, which are left out.", "The remaining notes are on the crystal's structure and ground state.", "In our tests on oxides of divalent Mn or Ni, the gap in r²SCAN with a U was mostly too narrow, by up to 1.8 eV.", "r²SCAN+U can choose the wrong magnetic order, or give one to a crystal that really has none."], "caution": "Some of these results are doubtful; see the notes after them.", "structure": {"cell": {"a": 5.115, "c": 14.069}, "sites": [["Zn", "3a", 0, 0, 0], ["Mn", "3a", 0, 0, 0.2786], ["Ti", "3a", 0, 0, 0.4914], ["Ti", "3a", 0, 0, 0.7855], ["O", "9b", 0.0153, 0.6481, 0.0602], ["O", "9b", 0.0479, 0.3501, 0.5499]], "relaxed_in": "r²SCAN+U (U = 1.7 eV on Mn and 1.4 eV on Ti)", "starting_structure": "a calculated one from the Materials Project"}, "values": {"electron_mass_mₑ": 4.9, "electron_masses_by_direction_mₑ": {"in the ab plane": 3.9, "along c": 10}, "electron_density_of_states_mass_mₑ": 13, "effective_density_of_conduction_states_at_300_K_per_cm3": 1.2e+21, "distance_to_the_next_conduction_band_of_its_spin_eV": 0.01, "hole_mass_mₑ": 5.6, "hole_masses_by_direction_mₑ": {"in the ab plane": 6.3, "along c": 4.6}, "hole_density_of_states_mass_mₑ": 6.5, "effective_density_of_valence_states_at_300_K_per_cm3": 4.2e+20, "distance_to_the_next_valence_band_of_its_spin_eV": 0.04}, "ground_state": {"method": "r²SCAN+U", "program": "dft", "energy_above_hull_meV_per_atom": 9, "magnetic_order": "antiferromagnetic"}, "notes_on_the_results": {"notes": ["The magnetic cell is twice as large as the crystal's primitive cell. That folds the bands, so the next band can be the same one, brought from another wavevector."], "on_the_method": {"known_error": "We have no test on magnets or on bands as narrow as its electrons' and holes', whose masses depend strongly on the functional and the U, and whose real carriers often hop as small polarons."}}, "run_times": {"this_property": ["r²SCAN+U single point with band energies, 6 runs (20 atoms, 216 k-points, spin-polarised): from 35 s (bands at 2 k-points) to 1.8 min (bands at 320 k-points) on 16 vCPUs, summing to 7.5 min.", "BoltzTraP2, band interpolation and Boltzmann transport (20 atoms, 16 bands, 492 irreducible k-points): 13 s on 4 vCPUs (Intel Xeon).", "Together these used 2.0 vCPU-hours."]}}